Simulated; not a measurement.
{"formula": "CuMn2(PO4)3", "space_group": "P-1", "property": "effective masses", "method": {"name": "r²SCAN+U without spin–orbit coupling or phonons, as the bare bands' conductivity masses, averaged over each edge's carriers at 300 K", "program": "The DFT code and BoltzTraP2 26.3.1"}, "notes": ["A carrier's mass is the harmonic mean over directions.", "The distance to the next band is the least at one k-point, among the states within 0.1 eV of the edge.", "A density-of-states mass is that of one band with both spins which would hold as many carriers.", "The moments are held in their order, which a real crystal may have lost at 300 K. Another order, even of nearly the same energy, can halve or double a heavy mass.", "Values are capped at 50 mₑ. A heavier mass is only rough, and the interpolation's noise can make it far too light.", "These masses can depend strongly on the U, and with the same U two codes differed by a quarter in one of our tests. Real carriers in such a crystal may hop as small polarons, which are left out.", "Coordinates of k are in the reciprocal axes of the conventional cell.", "The remaining notes are on the crystal's structure and ground state.", "r²SCAN binds monovalent Cu in oxides too weakly against divalent Cu and the metal, by about 0.1 eV for each Cu atom in our test against measurement. So it makes Cu₂O unstable against CuO and Cu, though the real one is stable.", "r²SCAN+U can choose the wrong magnetic order, or give one to a crystal that really has none."], "caution": "Some of these results are doubtful; see the notes after them.", "structure": {"cell": {"a": 8.079, "b": 8.349, "c": 8.337, "alpha": 60.44, "beta": 87.27, "gamma": 61.28}, "sites": [["Cu", "1a", 0, 0, 0], ["Cu", "1f", 0.5, 0, 0.5], ["Mn", "2i", 0.0603, 0.2952, 0.3524], ["Mn", "2i", 0.4304, 0.7166, 0.1385], ["P", "2i", 0.2427, 0.1985, 0.0469], ["P", "2i", 0.2754, 0.4662, 0.4762], ["P", "2i", 0.2601, 0.7701, 0.7624], ["O", "2i", 0.073, 0.3944, 0.8837], ["O", "2i", 0.0944, 0.6327, 0.4916], ["O", "2i", 0.0552, 0.8366, 0.689], ["O", "2i", 0.223, -0.0012, 0.094], ["O", "2i", 0.2371, 0.8308, 0.9179], ["O", "2i", 0.2936, 0.5903, 0.2722], ["O", "2i", 0.2531, 0.1974, 0.2318], ["O", "2i", 0.2625, 0.2814, 0.4889], ["O", "2i", 0.3345, 0.8908, 0.6063], ["O", "2i", 0.4445, 0.1518, 0.0146], ["O", "2i", 0.4547, 0.3491, 0.6336], ["O", "2i", 0.392, 0.5234, 0.8649]], "relaxed_in": "r²SCAN+U (U = 1.7 eV on Mn)", "starting_structure": "a calculated one from the Materials Project"}, "values": {"electron_mass_mₑ": 5.2, "electron_masses_by_direction_mₑ": {"along [1−10]": 1.9, "at 14° from [101]": 29, "at 11° from [01−1]": 50}, "electron_density_of_states_mass_mₑ": 4.9, "effective_density_of_conduction_states_at_300_K_per_cm3": 2.7e+20, "conduction_bottom_at": "zone-boundary point k = (0.5, 0, 0)", "distance_to_the_next_conduction_band_of_its_spin_eV": 0.6, "distance_to_the_conduction_bottom_of_the_other_spin_eV": 1.88, "hole_mass_mₑ": 29, "hole_masses_by_direction_mₑ": {"at 19° from the normal to the ac plane": 16, "at 17° from [1−1−1]": 33, "at 10° from [110]": "over 50"}, "hole_density_of_states_mass_mₑ": 9.7, "effective_density_of_valence_states_at_300_K_per_cm3": 7.6e+20, "valence_top_at": "zone-boundary point k = (0.5, 0.5, 0.5)", "distance_to_the_next_valence_band_of_its_spin_eV": 0.09, "distance_to_the_valence_top_of_the_other_spin_eV": 0.48}, "ground_state": {"method": "r²SCAN+U", "program": "dft", "energy_above_hull_meV_per_atom": 50, "magnetic_order": "ferrimagnetic", "kind_of_order_is_decided_in_this_method": false}, "notes_on_the_results": {"notes": ["Holes, whose edge lies at the zone-boundary point k = (0.5, 0.5, 0.5): 15.9 mₑ at 19° from the normal to the ac plane, 33.2 at 17° from [1−1−1] and 100 at 10° from [110], with a harmonic mean of 29.2. Their density-of-states mass, that of one band with both spins which would hold as many carriers as all their valleys do, is 9.74 mₑ. At the edge's own wavevector, the next band of its spin lies 0.18 eV lower. Among the states within 0.1 eV of the edge, that vertical distance falls to about 0.09 eV. The other spin's edge lies about 0.48 eV lower.", "HSE06 puts the conduction bottom at zone-boundary point k = (0, 0.5, 0), so the electrons' masses may differ from these.", "The gap of these bands, 0.48 eV, is well under HSE06's, 2.32, but HSE06 can overstate the gaps of such compounds, so either may be the nearer.", "The real crystal may be a metal, without these band edges.", "The remaining notes are on the crystal's structure and ground state.", "The crystal's relaxation moved far from the starting structure.", "The magnetic order is undecided, since the lowest states are too close to rank with confidence.", "The gap depends on the order: in r²SCAN+U and on the same k-points, another state, with opposed spins and no net moment, has a gap that is 0.06 eV wider.", "The crystal has moments on Cu, which has no U, and in our tests on such compounds the gap in r²SCAN+U was typically a third of HSE06's."], "on_the_method": {"known_error": "We have no test on magnets or on bands as narrow as its electrons' and holes', whose masses depend strongly on the functional and the U, and whose real carriers often hop as small polarons."}}, "run_times": {"this_property": ["r²SCAN+U single point with band energies, 6 runs (36 atoms, 160 k-points, spin-polarised): from 2.3 min (bands at 63 k-points) to 5.2 min (bands at 298 k-points) on 16 vCPUs (Intel Xeon), summing to 23 min.", "BoltzTraP2, band interpolation and Boltzmann transport (36 atoms, 5 bands, 321 irreducible k-points): 3 s on 4 vCPUs (AMD EPYC).", "Together these used 6.1 vCPU-hours."]}}